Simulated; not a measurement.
{"formula": "Ag2TeSe3", "space_group": "Immm", "property": "Bader charges", "method": {"name": "r²SCAN, with Bader's analysis of the density", "program": "our DFT code", "known_error": "In our tests on over 100 crystals, our DFT code's and VASP's mean charges of an element differed by 0.01 e in the median, and by about 0.3 e at most, in perchlorates, where our DFT code's match a calculation with all the electrons."}, "notes": ["A Bader charge is not an oxidation state: in a salt it's usually smaller, and in an alloy it also counts how the atoms share the space.", "Our own script averages the atoms' charges, and gives any maximum of the density on a bond between two like atoms of a non-metal or metalloid to those atoms.", "Electrons between the atoms, as in an electride, count as an atom's unless the density has a maximum there.", "The values leave out spin–orbit coupling.", "The remaining notes are on the crystal's structure and ground state.", "The crystal lies 14 meV per atom above another structure of this formula, one built by analogy with a form of Ag₂TeS₃, in space group Cc.", "r²SCAN puts Cu's and Ag's filled d levels too high, so such a compound's gap is typically 0.6 to 1.1 eV too narrow, and can close."], "values": {"mean_charges_e": {"Ag": 0.41, "Te": 0.7, "Se": -0.5}, "mean_basin_volumes_Å3": {"Ag": 19.1, "Te": 23.5, "Se": 24.9}}, "structure": {"cell": {"a": 4.023, "b": 5.676, "c": 11.949}, "sites": [["Ag", "4i", 0, 0, 0.337], ["Te", "2a", 0, 0, 0], ["Se", "2d", 0.5, 0, 0.5], ["Se", "4j", 0.5, 0, 0.1682]], "relaxed_in": "r²SCAN", "starting_structure": "a calculated one from the Alexandria database"}, "ground_state": {"method": "r²SCAN", "program": "our DFT code", "energy_above_hull_meV_per_atom": 14, "magnetic_order": "none"}, "run_times": {"this_property": ["Our DFT code, r²SCAN single point with Bader charges (6 atoms, 576 k-points): 34 s on 4 vCPUs (Intel Xeon)."]}}